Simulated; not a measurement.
{"formula": "Rb2CaNpO4", "space_group": "P2/m", "property": "relaxed structure and formation energy", "method": {"name": "r²SCAN+U (U = 1 eV on Np)", "program": "dft", "known_error": "On 18 oxides and halides of Np and Pu in our tests, each left out of the fit of its elements' energies, it missed measured formation enthalpies by 0.04 eV per atom on average, but, partly against estimated enthalpies, it put some halides 0.05 to 0.27 too low."}, "notes": ["A learned potential took the relaxation's first steps, and DFT finished it. No distortion of lower symmetry was looked for, except any that an order of spins or orbitals brings, so the crystal may be unstable against one.", "The values with spin–orbit coupling rest on a further run, with no atom moved and the spins started along c. All the others leave it out.", "The hull is built from a list of measured and predicted phases of these elements, in the same method. Most of those were relaxed by a learned potential and then loosely by DFT, which in a few left the potential's cell as it was.", "The energies of the metals with a U, and of O₂, F₂ and Cl₂, each have a shift that is fitted to measured formation enthalpies.", "A label such as Rb1 counts that element's sites, in the structure's order.", "The formation energy is relative to bcc Rb, fcc Ca, Np's fitted energy and O₂'s fitted energy.", "Our list of phases has no other structure of this formula, so none was compared.", "The moments on neptunium are the spins alone, without the orbital moment, which opposes the spin and is usually as large or larger. The real moments on neptunium, and their order, may be quite different, or they may vanish.", "Neptunium has no stable isotope, so this crystal is radioactive.", "The formation energy isn't corrected for spin–orbit coupling.", "In our tests on NpO₂ and PuO₂, the gap in r²SCAN+U was 0.9 to 1.4 eV too narrow (against the measured gaps in McCleskey et al., J. Appl. Phys. 113, 013515, 2013).", "With spin–orbit coupling a gap in r²SCAN+U is usually too narrow, so it needn't be nearer the real one than the gap without.", "r²SCAN+U can choose the wrong magnetic order, or give one to a crystal that really has none."], "caution": "Some of these results are doubtful; see the notes after them.", "structure": {"cell": {"a": 6.079, "b": 3.573, "c": 6.804, "beta": 107.28}, "sites": [["Rb", "1a", 0, 0, 0], ["Rb", "1e", 0.5, 0.5, 0], ["Ca", "1f", 0, 0.5, 0.5], ["Np", "1g", 0.5, 0, 0.5], ["O", "2m", 0.2488, 0, 0.6754], ["O", "2n", 0.2858, 0.5, 0.3192]], "relaxed_in": "r²SCAN+U (U = 1 eV on Np)", "before_relaxation": {"source": "a calculated one from the Alexandria database", "space_group": "P2/m", "cell": {"a": 6.114, "b": 3.578, "c": 6.85, "beta": 107.26}, "sites": [["Rb", "1a", 0, 0, 0], ["Rb", "1e", 0.5, 0.5, 0], ["Ca", "1f", 0, 0.5, 0.5], ["Np", "1g", 0.5, 0, 0.5], ["O", "2m", 0.2532, 0, 0.6727], ["O", "2n", 0.2864, 0.5, 0.3201]]}}, "values": {"formation_energy_eV_per_atom": -2.75, "energy_above_hull_meV_per_atom": 0, "band_gap_eV": 2.1, "gap_is_direct": false, "least_direct_gap_eV": 2.17, "density_g_per_cm3": 6.03, "volume_Å3_per_atom": 17.64, "magnetic_order": "ferromagnetic", "kind_of_order_is_decided_in_this_method": false, "net_moment_μB_per_formula_unit": 3.0, "band_gap_with_spin_orbit_eV": 1.94, "dimensions_of_bonding": 3, "is_polar": false, "nearest_neighbours_Å": {"Np–O": 2.2, "Ca–O": 2.41, "Rb–O": 2.84}, "neighbours": {"Rb1": "6 O (4 at 2.95 and 2 at 3.02 Å) [RbO₆ octahedron, angles 75 to 105°]", "Rb2": "6 O (2 at 2.84 and 4 at 2.90 Å)", "Ca": "6 O at 2.41 Å [CaO₆ octahedron, angles 79 to 101°]", "Np": "6 O (2 at 2.20 and 4 at 2.33 Å) [NpO₆ octahedron, angles 80 to 100°]", "O1": "1 Np at 2.20 Å, 2 Ca at 2.41 Å and 3 Rb (2 at 2.90 and 1 at 3.02 Å)", "O2": "2 Np at 2.33 Å, 1 Ca at 2.41 Å and 3 Rb (1 at 2.84 and 2 at 2.95 Å)"}, "shortest_distances_of_other_pairs_Å": {"Rb–Rb": 3.53, "Ca–Np": 3.53, "Ca–Ca": 3.57, "Np–Np": 3.57, "Rb–Ca": 3.83, "Rb–Np": 3.83}, "lowest_mixture_of_other_formulas": [{"formula": "Rb5NpO5", "space_group": "C2/m", "share_of_atoms": 0.458, "formation_energy_eV_per_atom": -2.069, "structure_is_from": "Alexandria"}, {"formula": "CaO", "space_group": "Fm-3m", "share_of_atoms": 0.25, "formation_energy_eV_per_atom": -3.293, "structure_is_from": "the Materials Project"}, {"formula": "NpO2", "space_group": "Fm-3m", "share_of_atoms": 0.25, "formation_energy_eV_per_atom": -3.662, "structure_is_from": "the Materials Project"}, {"formula": "Rb", "share_of_atoms": 0.042}], "energy_above_that_mixture_meV_per_atom": -63}, "notes_on_the_results": {"notes": ["Another state ties with parallel spins, which are shown by convention.", "Through its 6 O, Ca shares edges with 2 Ca and 4 Np. Through its 6 O, Np shares edges with 4 Ca and 2 Np. That count leaves out Rb.", "The magnetic order is undecided, since the lowest states are too close to rank with confidence.", "The gap depends on the order: in r²SCAN+U and on the same k-points, another state, with opposed spins and no net moment, has a gap that is 0.07 eV wider.", "Occupations of the f shells' natural orbitals, out of 1 for each spin, with U = 1 eV on Np: Np, majority 1.00, 0.99 × 2, 0.19, 0.13, 0.11, 0.00 and minority 0.13, 0.10, 0.08, 0.04, 0.03 × 2, 0.00. These 5f orbitals are found without spin–orbit coupling, which would mix them, so the real states are combinations of them.", "The electrons with a U may settle in several states, and this is the lowest that a search found in this cell.", "The band gap is indirect, from Γ to the zone-boundary point k = (0.5, 0, −0.5). Both edges of the gap belong to the majority spin. The least direct gap within one spin lies at the zone-boundary point k = (0.5, 0, 0). Here k is in the reciprocal axes of the conventional cell."]}, "run_times": {"relaxation_and_ground_state": ["The learned potential PET-OMat, first guess at the structure, which DFT may not use (8 atoms): 8 s on 4 vCPUs (AMD EPYC).", "r²SCAN+U single point, 20 runs: from 8 s (8 atoms, 72 k-points, light settings) to 76 s (8 atoms, 72 k-points, spin-polarised) on 4 vCPUs (Intel Xeon), summing to 9.2 min.", "r²SCAN+U single point, 8 runs (spin-polarised): from 15 s (32 atoms, 20 k-points, light settings) to 43 s (16 atoms, 144 k-points) on 16 vCPUs (Intel Xeon), summing to 3.8 min.", "r²SCAN+U search for the lowest filling of the orbitals, 2 runs (8 atoms, 16 k-points, spin-polarised, light settings): 14 to 47 s each on 4 vCPUs (Intel Xeon).", "r²SCAN+U relaxation (8 atoms, 72 k-points, spin-polarised, 6 steps): 55 s on 16 vCPUs (Intel Xeon).", "r²SCAN+U single point with band energies, 2 runs (8 atoms, 288 k-points, spin-polarised): 33 s (bands at 52 k-points) and 50 s (bands at 133 k-points) on 16 vCPUs (Intel Xeon).", "r²SCAN+U single point with band energies (8 atoms, 48 k-points, bands at 18 k-points, spin-polarised): 35 s on 4 vCPUs (Intel Xeon).", "r²SCAN+U+SOC single point with band energies, 2 runs (8 atoms, 48 k-points): 46 s (bands at 18 k-points) and 1.7 min (with a search for the band edges over many further k-points) on 16 vCPUs (Intel Xeon).", "Together these used 3.0 vCPU-hours."]}}